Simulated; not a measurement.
{"formula": "BiTiSe2", "space_group": "P2/c", "property": "plasma frequency and Fermi velocity", "method": {"name": "r²SCAN", "program": "The DFT code and BoltzTraP2 26.3.1", "known_error": "In our tests on 28 metals, its plasma frequencies missed the measured ones by 13% in the median and were mostly too high, most of all in the magnets Fe and FeSn, at 1.7 and 2.6 times the measured."}, "notes": ["BoltzTraP2 interpolated the bands from 16814 irreducible k-points. The sums over the Fermi surface are at 300 K, without spin–orbit coupling. The plasma frequency is Drude's, unscreened. All electrons are taken to have one mean free path λ, which isn't calculated. Correlations that make electrons heavier are left out.", "These are the figures of the magnetic order that is given, and can change much with that order."], "caution": "The crystal's structure or ground state is in some doubt; see the notes after the results.", "structure": {"cell": {"a": 9.227, "b": 3.558, "c": 6.231, "beta": 103.81}, "sites": [["Bi", "2e", 0, 0.1648, 0.25], ["Ti", "2f", 0.5, 0.7477, 0.25], ["Se", "4g", 0.3303, 0.2444, 0.3576]], "relaxed_in": "r²SCAN", "starting_structure": "a calculated one from the Alexandria database"}, "values": {"plasma_frequency_eV": 3.88, "rms_fermi_velocity_1e5_m_per_s": 5.31, "resistivity_times_mean_free_path_1e-16_ohm_m2": 20.0, "lowest_plasma_frequency_eV": 3.1, "highest_plasma_frequency_eV": 4.27, "resistivity_times_mean_free_path_along_best_axis_1e-16_ohm_m2": 16.1, "resistivity_times_mean_free_path_along_worst_axis_1e-16_ohm_m2": 26.4}, "ground_state": {"method": "r²SCAN", "program": "dft", "energy_above_hull_meV_per_atom": 70, "magnetic_order": "antiferromagnetic", "kind_of_order_is_decided_in_this_method": false}, "notes_on_the_results": {"notes": ["The plasma frequency is 4.27 eV along b, 4.15 at 11° from c and 3.10 at 11° from the normal to the bc plane, with a root mean square of 3.88. On their own k-mesh, these sums have 0.51 states per eV and atom at the Fermi level.", "The resistivity times λ is 16.1 × 10⁻¹⁶ Ω m² along b, 20.0 at 16° from [10−1] and 26.4 at 7° from [101], with a harmonic mean of 20.0.", "The remaining notes are on the crystal's structure and ground state.", "The magnetic order is undecided, since the lowest states are too close to rank with confidence. DFT often gives a metal weak moments that the real one lacks, so this one's may not be real.", "In its magnetic order, a distortion strains the crystal by up to 0.5% and shifts atoms by up to 0.03 Å, which is averaged out in the structure that is given.", "The moments vanish in a run with spin–orbit coupling, so the magnetic order that is given may exist only without it."]}, "run_times": {"this_property": ["r²SCAN single point with band energies, 54 runs (16 atoms, 216 k-points, spin-polarised): from 77 s (bands at 98 k-points) to 3.7 min (bands at 561 k-points) on 16 vCPUs, summing to 2.1 h.", "BoltzTraP2, band interpolation and Boltzmann transport, 4 runs (16 atoms, 18 bands): from 5 s (98 irreducible k-points) to 28 s (2,053 irreducible k-points) on 4 vCPUs (Intel Xeon), summing to 52 s.", "BoltzTraP2, band interpolation and Boltzmann transport, 2 runs (16 atoms, 18 bands): 75 s (5,954 irreducible k-points) and 13 min (16,814 irreducible k-points) on 32 vCPUs.", "Together these used 42 vCPU-hours."]}}